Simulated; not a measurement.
{"formula": "Sc3C4", "space_group": "P4/mnc", "property": "Bader charges", "method": {"name": "r²SCAN, with Bader's analysis of an all-electron density by linearised augmented plane waves (LAPW), on the structure that was relaxed by PAW", "program": "dft", "known_error": "We give no figure for the error by LAPW, which is used since the crystal has a C–C bond under 1.3 Å. How the electrons of a short C–C bond, triple or double, are divided between its two carbons is sensitive to the method and the basis, so those carbons' own charges are less sure than an element's mean."}, "notes": ["Sites are numbered by element in the order of the structure's list, and are given only where an element's atoms differ by 0.05 e or more.", "A Bader charge is not an oxidation state: in a salt it's usually smaller, and in an alloy it also counts how the atoms share the space.", "Our own script averages the atoms' charges, and gives any maximum of the density on a bond between two like atoms of a non-metal or metalloid to those atoms.", "Electrons between the atoms, as in an electride, count as an atom's unless the density has a maximum there."], "structure": {"cell": {"a": 7.502, "c": 15.034}, "sites": [["Sc", "2a", 0, 0, 0], ["Sc", "4e", 0, 0, 0.3123], ["Sc", "8h", 0.1985, 0.4032, 0], ["Sc", "16i", 0.1, 0.7127, 0.1434], ["C", "4e", 0, 0, 0.1569], ["C", "4e", 0, 0, 0.4574], ["C", "8g", 0.3502, 0.8502, 0.25], ["C", "8h", 0.1063, 0.6966, 0], ["C", "16i", 0.0975, 0.3071, 0.3322]], "relaxed_in": "r²SCAN", "starting_structure": "a calculated one from the Materials Project"}, "values": {"mean_charges_e": {"Sc": 1.74, "C": -1.3}, "charges_of_unlike_sites_e": {"Sc1": 1.76, "Sc2": 1.8, "Sc3": 1.77, "Sc4": 1.7, "C1": -2.15, "C2": -0.97, "C3": -0.96, "C4": -2.12, "C5": -0.94}, "mean_basin_volumes_Å3": {"Sc": 9.8, "C": 13.8}}, "ground_state": {"method": "r²SCAN", "program": "dft", "energy_above_hull_meV_per_atom": 0, "magnetic_order": "none"}, "run_times": {"this_property": ["r²SCAN all-electron LAPW single point with Bader charges (70 atoms, 100 k-points): 8.4 min on 16 vCPUs (Intel Xeon)."]}}